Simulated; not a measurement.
{"formula": "SrPt(PO4)2", "space_group": "C2/c", "property": "electronic permittivity and Born charges", "method": {"name": "HSE06 perturbation theory, with the ions held, on the structure from r²SCAN", "program": "dft", "known_error": "In our tests of HSE06 on 19 crystals without moments, the electronic permittivity was typically 2% from the measured one, and at worst 35% too low."}, "notes": ["The indices and the reflectance, at normal incidence, hold well below the gap and above the vibrations, and the polarisability is by Clausius and Mossotti's relation. A single permittivity is a mean over directions, and the single index and the reflectance follow from the mean electronic permittivity. The principal indices are listed lowest first, and the birefringence is their spread.", "Tensors have x along a and y in the plane of a and b, and a Born tensor is that of the atom at its site's listed position, with a row for each direction of the field. An element's sites are numbered in the structure's order.", "The structure's stability wasn't tested in HSE06.", "The values leave out spin–orbit coupling.", "The remaining notes are on the crystal's structure and ground state.", "In our tests on compounds of Rh, Ir, Pd, Pt or Au with oxygen or a halogen, the gap in r²SCAN was typically 30 to 50% narrower than HSE06's, which may itself be too wide."], "structure": {"cell": {"a": 16.495, "b": 5.166, "c": 7.994, "beta": 115.53}, "sites": [["Sr", "4e", 0, 0.6855, 0.25], ["Pt", "4c", 0.25, 0.25, 0], ["P", "8f", 0.1463, 0.2407, 0.2633], ["O", "8f", 0.0545, 0.2783, 0.1058], ["O", "8f", 0.1429, 0.0224, 0.8594], ["O", "8f", 0.1594, 0.4621, 0.4072], ["O", "8f", 0.2289, 0.2368, 0.2246]], "relaxed_in": "r²SCAN", "starting_structure": "a guess, made by putting other elements into another crystal's structure, and relaxing or resizing it with learned potentials"}, "values": {"electronic_permittivity": 3.33, "refractive_index": 1.82, "principal_refractive_indices": [1.763, 1.834, 1.872], "birefringence": 0.109, "reflectance_below_the_gap": 0.085, "electronic_polarisability_Å3_per_formula_unit": 16.0, "electronic_permittivity_tensor": [[3.11, 0, 0], [0, 3.51, 0], [0, 0, 3.36]], "born_charges_e": [{"site": "Sr", "mean": 2.67, "tensor": [[3.14, 0, 0.59], [0, 2.18, 0], [0.38, 0, 2.69]]}, {"site": "Pt", "mean": 3.26, "tensor": [[2.81, -0.01, -0.56], [0.06, 3.52, 0.08], [-0.31, -0.06, 3.45]]}, {"site": "P", "mean": 4.06, "tensor": [[3.55, -0.19, 0.52], [-0.02, 4.92, 0.37], [-1.54, -0.25, 3.72]]}, {"site": "O1", "mean": -1.8, "tensor": [[-1.77, 0.29, -0.67], [0.17, -1.5, 0.05], [-0.26, 0.18, -2.13]]}, {"site": "O2", "mean": -1.81, "tensor": [[-1.23, -0.1, -0.3], [-0.03, -2.77, -0.96], [-0.07, -1.06, -1.42]]}, {"site": "O3", "mean": -1.81, "tensor": [[-1.16, -0.16, -0.29], [-0.14, -2.64, -1.32], [0.02, -1.03, -1.63]]}, {"site": "O4", "mean": -1.61, "tensor": [[-2.37, 0.01, 0.71], [0, -0.86, 0], [1.83, 0.05, -1.6]]}]}, "ground_state": {"method": "r²SCAN", "program": "dft", "energy_above_hull_meV_per_atom": 0, "magnetic_order": "none"}, "run_times": {"this_property": ["HSE06 single point (24 atoms, 16 k-points): 14 s on 16 vCPUs (AMD EPYC).", "HSE06 DFPT permittivity and Born charges with their ground state (24 atoms, 16 k-points, further k-points of its own for the field's response): 1.9 min on 16 vCPUs (AMD EPYC).", "Together these used 33 vCPU-minutes."]}}